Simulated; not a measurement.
{"formula": "NiAuF", "space_group": "Cmc2_1", "property": "surface energy and work function", "of": {"face": "(0 2 1)", "terminations": ["F, with Ni at 1.46 Å beneath it as cut", "Au, with Au at 1.62 Å and Ni at 1.77 Å beneath it as cut"]}, "method": {"name": "r²SCAN on a slab", "program": "dft", "known_error": "In our r²SCAN tests on four faces of Fe and Ni, work functions were 0.25 to 1.0 eV too low, and Fe's mean surface energy matched measurement; other magnets' are untested."}, "notes": ["The slab was started in the crystal's magnetic order, and no other was tried at the face.", "The surface stress is rough: in our test on one face of a metal, it went from 0.8 to 1.9 N/m with the mesh and the thickness.", "The moments are sizes, for each element's outermost atoms, however deep those lie. Each is within a sphere whose radius is about 0.4 of its atom's shortest bond, so a change in that bond at the face changes the value by that alone.", "The cut breaks 8.9 Ni–Au (2.75 Å), 4.5 Au–Au (2.66 Å) and 4.5 Ni–F (2.05 Å) bonds per nm², for the two new faces together.", "The slab's two sides differ, so its energy and stress are their means, and any pair of numbers is in the order of the terminations.", "The slab is bare and stoichiometric. A learned potential (PET-OMat) chose its cut and starting positions, from which r²SCAN relaxed it, with its middle held. A reconstruction may have been missed, and no other thickness was tried.", "The values leave out spin–orbit coupling.", "The remaining notes are on the crystal's structure and ground state.", "Without a U, r²SCAN can turn an insulating oxide or halide with moments into a metal.", "r²SCAN can give a metal moments that are too large, or that the real one lacks, and can choose the wrong order."], "structure": {"cell": {"a": 2.806, "b": 12.073, "c": 5.212}, "sites": [["Ni", "4a", 0, 0.1529, 0], ["Au", "4a", 0, 0.4777, 0.2005], ["F", "4a", 0, 0.2644, 0.7041]], "relaxed_in": "r²SCAN", "starting_structure": "a calculated one from the Alexandria database", "slab": {"atoms": 18, "thickness_A": 11.8, "surface_cell": {"a": 2.81, "b": 8.1, "gamma": 100.0}}}, "values": {"mean_surface_energy_J_per_m2": 0.69, "work_function_eV": [6.26, 4.3], "mean_tensile_surface_stress_averaged_over_directions_N_per_m": 0.7, "outer_atoms_move_out_from_slab_middle_A": [{"F": -0.18}, {"Au": -0.04}], "moment_within_spheres_of_topmost_atoms_μB": [{"Ni": 1.46}, {"Ni": 1.15}], "their_moment_within_spheres_in_the_crystal_μB": [{"Ni": 1.39}, {"Ni": 1.39}]}, "ground_state": {"method": "r²SCAN", "program": "dft", "energy_above_hull_meV_per_atom": 277, "magnetic_order": "antiferromagnetic"}, "notes_on_the_results": {"notes": ["Another cut of this face gives 0.77 J/m², as the mean of its two sides."]}, "run_times": {"this_property": ["The learned potential PET-OMat, first guess at the structure, which DFT may not use (6 atoms): 8 s on 4 vCPUs (AMD EPYC).", "The learned potential PET-OMat, screening and relaxations of candidate slabs, 3 runs (at most 96 atoms): from 34 s (1 face) to 4.1 min (13 faces) on 16 vCPUs, summing to 6.0 min.", "r²SCAN relaxation in a fixed cell, 4 runs (spin-polarised, cell with vacuum): from 54 s (18 atoms, 65 k-points, 6 steps) to 7.8 min (48 atoms, 21 k-points, 8 steps) on 16 vCPUs (AMD EPYC), summing to 14 min.", "r²SCAN single point, 8 runs (spin-polarised): from 64 s (6 atoms, 2,380 k-points) to 10 min (48 atoms, 50 k-points, cell with vacuum) on 16 vCPUs, summing to 25 min.", "Together these used 12 vCPU-hours.", "These runs were for 4 cuts of its faces together."]}}